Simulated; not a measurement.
{"series": "Reduction of Cu(II) with n × 5-aminotetrazolate, at a net charge of +2 − n, to Cu(I), with no proton", "what_changes": "the number of ligands, n", "about": "These values are gathered from the members' own records, and the series may have further members that aren't given here. A pair of members is compared in the methods that have both. The methods disagree on it if two put it in opposite orders, each by more than any stated margin, and it's otherwise too close to tell if one is within that margin. Signs are counted likewise. A percentage is null where the mean size is within the margin. Agreement between methods doesn't show that they're right.", "quantities": [{"quantity": "standard potential against the hydrogen electrode, in V, with 12 outer waters", "methods_and_checks": ["Single points in def2-TZVPD and SMD water, with any CCSD(T) in a local approximation (DLPNO) and near its basis limit, on B3LYP-D4's structures and vibrations of the lowest forms that a learned potential proposed, at 25 °C. Any CCSD(T) has ωB97M-V's outer waters. All methods share their arrangements, which scatter by about 6 kJ/mol a solute, so small differences between members may be chance. Against 76 potentials that were measured, or follow from measured constants, ωB97M-V's values with 12 outer waters were 0.20 V off on average (34% of their mean size), with a mean error of +0.12. The other methods' average misses were: PBE0-D3(BJ) 0.19, r²SCAN-D4 0.31, CCSD(T) 0.08 (on 12). Between like-charged cases that differ only in the ion or the ligand, the 104 changes were off by 35% of their measured mean size, and 96% of the 83 of 0.2 V or more had the right sign. Within one oxidation state, the 46 changes were off by 14% of their measured mean size, and 100% of the 35 of 0.2 V or more had the right sign. The check of ωB97M-V, whose marks were 0.3 V, 50% and 85%, was passed."], "members": [{"member": "n = 1", "note": "[Cu(CH₂N₅)(H₂O)₅]⁺ + e⁻ ⇌ [Cu(CH₂N₅)(H₂O)] + 4 H₂O. Its record lists a doubt.", "ωB97M-V": 0.23, "PBE0-D3(BJ)": 0.5, "r²SCAN-D4": 0.19}, {"member": "n = 2", "note": "[Cu(CH₂N₅)₂(H₂O)₃] + e⁻ ⇌ [Cu(CH₂N₅)₂]⁻ + 3 H₂O.", "ωB97M-V": 0.45, "PBE0-D3(BJ)": 0.64, "r²SCAN-D4": 0.41}], "agreement": {"margin": 0.05, "all methods": {"on_each_member's_sign": {"agree": 2, "disagree": 0}, "on_each_pair's_order": {"agree": 1, "disagree": 0}}, "PBE0-D3(BJ) against ωB97M-V": {"on_each_member's_sign": {"agree": 2, "disagree": 0}, "on_each_pair's_order": {"agree": 1, "disagree": 0}, "mean_difference": 0.23, "mean_absolute_difference_as_percent_of_the_mean_size": 67.6, "mean_absolute_difference_in_changes_between_members_as_percent_of_their_mean_size": 36.4}, "r²SCAN-D4 against ωB97M-V": {"on_each_member's_sign": {"agree": 2, "disagree": 0}, "on_each_pair's_order": {"agree": 1, "disagree": 0}, "mean_difference": -0.04, "mean_absolute_difference_as_percent_of_the_mean_size": 11.8, "mean_absolute_difference_in_changes_between_members_as_percent_of_their_mean_size": 0.0}}}, {"quantity": "standard potential against the hydrogen electrode, in V, with no outer waters", "methods_and_checks": ["Single points in def2-TZVPD and SMD water, with any CCSD(T) in a local approximation (DLPNO) and near its basis limit, on B3LYP-D4's structures and vibrations of the lowest forms that a learned potential proposed, at 25 °C. Each species' form was chosen by ωB97M-V, allowing for outer waters, and so needn't be its lowest without them, or in another method. Against 76 potentials that were measured, or follow from measured constants, ωB97M-V's values with no outer waters were 0.47 V off on average (83% of their mean size), with a mean error of +0.43. The other methods' average misses were: PBE0-D3(BJ) 0.36, r²SCAN-D4 0.27, LC-ωPBE-D3(BJ) 0.44, CCSD(T) 0.29 (on 12). Between like-charged cases that differ only in the ion or the ligand, the 104 changes were off by 29% of their measured mean size, and 99% of the 83 of 0.2 V or more had the right sign. Within one oxidation state, the 46 changes were off by 18% of their measured mean size, and 100% of the 35 of 0.2 V or more had the right sign. The check of ωB97M-V, whose marks were 0.3 V, 50% and 85%, was missed."], "members": [{"member": "n = 1", "note": "[Cu(CH₂N₅)(H₂O)₅]⁺ + e⁻ ⇌ [Cu(CH₂N₅)(H₂O)] + 4 H₂O. Its record lists a doubt.", "ωB97M-V": 0.82, "PBE0-D3(BJ)": 0.66, "r²SCAN-D4": 0.42, "LC-ωPBE-D3(BJ)": 0.93}, {"member": "n = 2", "note": "[Cu(CH₂N₅)₂(H₂O)₃] + e⁻ ⇌ [Cu(CH₂N₅)₂]⁻ + 3 H₂O.", "ωB97M-V": 0.83, "PBE0-D3(BJ)": 0.66, "r²SCAN-D4": 0.49, "LC-ωPBE-D3(BJ)": 0.9}], "agreement": {"margin": 0.05, "all methods": {"on_each_member's_sign": {"agree": 2, "disagree": 0}, "on_each_pair's_order": {"agree": 0, "disagree": 0, "too_close_to_tell": 1}}, "PBE0-D3(BJ) against ωB97M-V": {"on_each_member's_sign": {"agree": 2, "disagree": 0}, "on_each_pair's_order": {"agree": 0, "disagree": 0, "too_close_to_tell": 1}, "mean_difference": -0.165, "mean_absolute_difference_as_percent_of_the_mean_size": 20.0, "mean_absolute_difference_in_changes_between_members_as_percent_of_their_mean_size": null}, "r²SCAN-D4 against ωB97M-V": {"on_each_member's_sign": {"agree": 2, "disagree": 0}, "on_each_pair's_order": {"agree": 0, "disagree": 0, "too_close_to_tell": 1}, "mean_difference": -0.37, "mean_absolute_difference_as_percent_of_the_mean_size": 44.8, "mean_absolute_difference_in_changes_between_members_as_percent_of_their_mean_size": null}, "LC-ωPBE-D3(BJ) against ωB97M-V": {"on_each_member's_sign": {"agree": 2, "disagree": 0}, "on_each_pair's_order": {"agree": 0, "disagree": 0, "too_close_to_tell": 1}, "mean_difference": 0.09, "mean_absolute_difference_as_percent_of_the_mean_size": 10.9, "mean_absolute_difference_in_changes_between_members_as_percent_of_their_mean_size": null}}}]}